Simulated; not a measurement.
{"formula": "Cu6GeMoS8", "space_group": "F-43m", "property": "refractive index and optical absorption", "method": {"name": "r²SCAN by independent particles, moved to HSE06's gap, without excitons, local fields, phonons or spin–orbit coupling", "program": "dft", "known_error": "In our tests on 54 crystals with direct gaps over 1.2 eV, it missed the refractive index measured below the gap by 3% on average, while Abbe numbers were about a quarter too high, and absorption near the edge was often only half the measured."}, "notes": ["The onsets share the error of HSE06's gap. In our tests on nine compounds of Cu with an early transition metal, HSE06 was usually too wide, by 0.3 eV on average, and in two such oxides of Ag it was within 0.25.", "Coordinates of k are in the reciprocal axes of the conventional cell.", "The remaining notes are on the crystal's structure and ground state.", "r²SCAN puts Cu's and Ag's filled d levels too high, so such a compound's gap is typically 0.6 to 1.1 eV too narrow, and can close."], "caution": "Some of these results are doubtful; see the notes after them.", "values": {"refractive_index_at_long_wavelengths": 3.88, "electronic_permittivity": 15.0, "refractive_index_at_589_nm": 3.14, "abbe_number": null, "onset_of_direct_absorption_at_1_per_μm_eV": 0.88, "onset_above_band_gap_eV": 0.25, "onset_of_direct_absorption_at_10_per_μm_eV": 1.19, "direct_absorption_at_589_nm_per_μm": 49, "efficiency_of_an_ideal_solar_cell_0.5_μm_thick_by_direct_absorption_percent": 17.4}, "structure": {"cell": {"a": 10.503}, "sites": [["Cu", "24f", 0.2492, 0, 0], ["Ge", "4c", 0.25, 0.25, 0.25], ["Mo", "4d", 0.75, 0.75, 0.75], ["S", "16e", 0.1264, 0.1264, 0.1264], ["S", "16e", 0.6263, 0.6263, 0.6263]], "relaxed_in": "r²SCAN", "starting_structure": "a calculated one, made by putting other elements into a structure from the Materials Project or the Crystallography Open Database and relaxing it with the learned potential PET-OMat"}, "ground_state": {"method": "r²SCAN", "program": "dft", "energy_above_hull_meV_per_atom": 47, "magnetic_order": "none"}, "notes_on_the_results": {"notes": ["Every transition is moved up by 0.48 eV, which makes the least direct gap 0.66 eV, as in HSE06. The band gap in HSE06 is 0.63 eV, and without phonons nothing is absorbed between the two. The calculated cell is nearly 8 copies of a smaller one, whose bands it folds together, so the least direct gap here may be an indirect gap of that smaller cell.", "The transition across r²SCAN's least direct gap, at a point near k = (0.69, 0, 0) in this cell's folded zone, is forbidden or nearly so: its Kane energy 2|p|²/m is under 0.01 eV. The first transition at that point whose mean Kane energy is 1 eV or more lies 2.13 eV higher.", "Up to 8 eV, the mean ε₂, smoothed by 0.1 eV, has 5 peaks, of which the lowest in energy and the most prominent are 21 at 1.4 eV, 12 at 2.8 eV, 6.4 at 5.8 eV and 9.6 at 6.8 eV.", "Light of 589 nm lies above the direct gap, so the index there is the real part of a complex one, which we haven't tested and which can change fast with the wavelength. The index doesn't rise from 656 nm to 486, where it is 3.08 and 3.00, so it has no Abbe number.", "Sunlight (AM1.5G) offers 61.3 mA/cm² above the band gap of 0.63 eV, of which a film 500 nm thick on a mirror, with no reflection at its front, absorbs 53.2. With only the radiative loss of a perfect absorber with that gap, a film's efficiency would be 17.4%. That is as uncertain as the absorption near the edge.", "The shift exceeds the gap that it corrects, so the strength of the absorption near the edge is uncertain.", "The remaining notes are on the crystal's structure and ground state.", "The crystal lies 47 meV per atom above another structure of this formula, one built by analogy with a form of Cu₆GeWS₈, in space group P6_3mc."]}, "run_times": {"this_property": ["HSE06 single point with band energies, 2 runs (16 atoms, 4×4×4 k-mesh): 32 s (bands at 1 k-point) and 55 s (bands at 4 k-points) on 16 vCPUs (AMD EPYC).", "HSE06 single point (16 atoms, 4×4×4 k-mesh): 22 s on 16 vCPUs (AMD EPYC).", "r²SCAN single point with independent-particle optics (16 atoms, 5×5×5 k-mesh, 158 bands, k·p interpolation between the k-points): 65 s on 4 vCPUs (AMD EPYC).", "r²SCAN single point with independent-particle optics (16 atoms, 5×5×5 k-mesh, 1 k-point for the optics, 25 empty bands): 26 s on 4 vCPUs (AMD EPYC).", "Together these used 35 vCPU-minutes."]}}